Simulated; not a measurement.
{"formula": "Sr4Nb3O10(PO4)", "space_group": "P1", "property": "spin–orbit splittings at the band edges", "method": {"name": "r²SCAN with spin–orbit coupling", "program": "dft", "known_error": "In our tests on 11 semiconductors with no atom heavier than tellurium, r²SCAN's split-off energies were typically 5% under the measured ones (in Carrier and Wei, arXiv:cond-mat/0403409), while its gaps are usually too narrow, and its spin splittings have had only one test against measurement (Sakano et al., arXiv:1205.3005)."}, "notes": ["The bands, and so the gap, were made self-consistent with spin–orbit coupling, with no atom moved.", "Coordinates of k are in the reciprocal axes of the conventional cell.", "The remaining notes are on the crystal's structure and ground state.", "The gap in r²SCAN is typically 20 to 30% too narrow, by our tests."], "structure": {"cell": {"a": 4.076, "b": 5.677, "c": 13.172, "alpha": 95.17, "beta": 97.86, "gamma": 90.86}, "sites": [["Sr", "1a", 0, 0, 0], ["Sr", "1a", 0.1243, 0.5547, 0.2395], ["Sr", "1a", 0.2795, 0.0986, 0.5545], ["Sr", "1a", 0.8259, 0.6455, 0.7341], ["Nb", "1a", 0.5157, 0.4925, 0.0152], ["Nb", "1a", 0.6071, 0.0441, 0.2371], ["Nb", "1a", 0.7543, 0.5875, 0.4594], ["P", "1a", 0.2827, 0.1393, 0.7929], ["O", "1a", 0.0474, 0.4723, 0.027], ["O", "1a", 0.1327, 0.0244, 0.2225], ["O", "1a", 0.2208, 0.5827, 0.4385], ["O", "1a", 0.3169, 0.3544, 0.7313], ["O", "1a", 0.3655, 0.9166, 0.7264], ["O", "1a", 0.4671, 0.1961, 0.9069], ["O", "1a", 0.5308, 0.6981, 0.9185], ["O", "1a", 0.5932, 0.2045, 0.1085], ["O", "1a", 0.5918, 0.7195, 0.1338], ["O", "1a", 0.6673, 0.3316, 0.32], ["O", "1a", 0.6811, 0.8179, 0.3364], ["O", "1a", 0.7689, 0.3537, 0.5476], ["O", "1a", 0.7776, 0.8384, 0.5575], ["O", "1a", 0.9336, 0.0892, 0.8139]], "relaxed_in": "r²SCAN", "starting_structure": "a calculated one from the Alexandria database"}, "values": {"r²SCAN_gap_without_the_coupling_eV": 2.51, "r²SCAN_gap_with_the_coupling_eV": 2.51, "valence_top_at": "near k = (0.5, 0, −0.42)", "conduction_bottom_at": "near k = (0, 0.04, −0.04)", "valence_spin_splitting_meV": 0, "valence_spin_splitting_coefficient_α_eV_Å": "under 0.05", "conduction_spin_splitting_meV": 3, "conduction_spin_splitting_coefficient_α_eV_Å": 0.08}, "ground_state": {"method": "r²SCAN", "program": "dft", "energy_above_hull_meV_per_atom": 63, "magnetic_order": "none"}, "notes_on_the_results": {"notes": ["Without the coupling, neither edge is a threefold level that lies clear of the other bands, so no split-off energy is given.", "Spins at the valence edge: the band's two branches lie within 1 meV of each other. Near the zone-boundary point k = (0.5, 0, −0.5) they have no splitting that is linear in k, or one with a coefficient under 0.05 eV Å.", "Spins at the conduction edge: the band's two branches lie 3.2 meV apart. The edge lies 0.049 Å⁻¹ from Γ, where time reversal makes them meet, and under 1 meV lower than the band there. Near Γ they part by 2αk, with a linear coefficient α of 0.08 eV Å roughly along [1 0 0], under 0.05 roughly along [0 1 0], and next to nothing at right angles to both. The edge was found in a direction in which α is under 0.05 eV Å. The spins mix Rashba's pattern with Dresselhaus's. Their component along any one axis makes up at most 83% of their squared length, with each direction of k weighted by its splitting squared. Rashba's pattern makes up 61% of the spins' squared length, with the same weights."]}, "run_times": {"this_property": ["r²SCAN+SOC single point with band energies (22 atoms, 36 k-points, with a search for the band edges over many further k-points): 99 s on 16 vCPUs (AMD EPYC)."]}}